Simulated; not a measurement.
{"formula": "CaCdSbI", "space_group": "R-3m", "property": "one free layer's structure and bands, and the energy to peel it off the crystal", "method": {"name": "r²SCAN+rVV10, with HSE06 for the gap that is marked so", "program": "dft", "known_error": "In our tests its exfoliation energies lay within the wide scatter of measurements for three crystals and 35% under the one measurement for a fourth, the gaps of 11 monolayers were on average a fifth narrower than tunnelling spectra give on a substrate (which itself narrows them), and the ionisation energies of three dichalcogenides were within 0.15 eV of the usual values on a substrate, so that with the narrow gaps their affinities came out 0.4 to 0.6 eV too large, while wide-gap BN's ionisation energy was 1.5 eV too small. Those tests were all without HSE06."}, "notes": ["The layer's other figures leave out spin–orbit coupling.", "The shortest contact between the crystal's layers is I–I.", "The layer was relaxed with about 14 Å of vacuum between its images, keeping its symmetry, and wasn't tested for distortions or unstable vibrations. Its cell is converged to about 0.3% by its stress, with any steps made between relaxations in fixed cells.", "The space group and the ground state are the bulk crystal's, as are the sizes of the errors in the later notes, though their warnings about the method hold for the layer too.", "The remaining notes are on the crystal's structure and ground state.", "Without spin–orbit coupling, a narrow gap in r²SCAN+rVV10 of a compound of Sb, Te, Hg or Tl can be too wide as well as too narrow.", "With spin–orbit coupling a gap in r²SCAN+rVV10 is usually too narrow, so it needn't be nearer the real one than the gap without."], "caution": "Some of these results are doubtful; see the notes after them.", "values": {"exfoliation_energy_meV_per_Å2": 11.2, "exfoliation_energy_meV_per_atom": 26, "layer_band_gap_eV": 1.13, "layer_gap_is_direct": true, "layer_valence_top_at": "Γ", "layer_conduction_bottom_at": "Γ", "layer_band_gap_hse06_eV": 1.42, "layer_band_gap_with_spin_orbit_eV": 0.94, "layer_ionisation_energy_eV": 5.03, "layer_electron_affinity_eV": 3.9, "layer_magnetic_order": "none", "layer_thickness_between_outermost_nuclei_Å": 11.05, "layer_strain_when_freed_percent": 0.0, "layer_spacing_in_the_crystal_Å": 14.44, "shortest_contact_between_layers_Å": 4.32}, "structure": {"free_layer": {"layer_group_in_its_standard_setting": "p-3m1", "cell": {"a": 4.613, "b": 4.613, "gamma": 120.0}, "columns": ["element", "x", "y", "height_Å"], "atoms": [["Ca", 0.0, 0.0, -3.832], ["Ca", 0.0, 0.0, 3.832], ["Cd", 0.3333, 0.6667, -0.963], ["Cd", 0.6667, 0.3333, 0.963], ["Sb", 0.6667, 0.3333, -2.006], ["Sb", 0.3333, 0.6667, 2.006], ["I", 0.3333, 0.6667, -5.526], ["I", 0.6667, 0.3333, 5.526]], "relaxed_in": "r²SCAN+rVV10"}, "bulk_crystal": {"cell": {"a": 4.613, "c": 43.31}, "sites": [["Ca", "6c", 0, 0, 0.0885], ["Cd", "6c", 0, 0, 0.311], ["Sb", "6c", 0, 0, 0.3796], ["I", "6c", 0, 0, 0.2059]], "relaxed_in": "r²SCAN+rVV10", "starting_structure": "a calculated one from the Alexandria database"}}, "ground_state": {"method": "r²SCAN+rVV10", "program": "dft", "energy_above_hull_meV_per_atom": 9, "magnetic_order": "none"}, "notes_on_the_results": {"notes": ["Where the edges lie is less sure than the gap, since other valleys may come close.", "In HSE06, by the DFT code, at the same positions and without spin–orbit coupling, the layer's gap is 1.42 eV, direct or nearly so. The crystal's gap in HSE06 is 1.39 eV.", "In the DFT code's r²SCAN+rVV10, the layer's gap is 0.94 eV with spin–orbit coupling and 1.13 eV without."]}, "run_times": {"this_property": ["r²SCAN+rVV10 single point, 7 runs (8 atoms): from 6 s (50 k-points) to 15 s (25 k-points, cell with vacuum) on 4 vCPUs, summing to 74 s.", "r²SCAN+rVV10 relaxation in a fixed cell, 2 runs (8 atoms, 25 k-points, cell with vacuum): 11 s (4 steps) and 17 s (5 steps) on 4 vCPUs (Intel Xeon).", "r²SCAN+rVV10 single point with band energies, 4 runs (8 atoms, 25 k-points, cell with vacuum): from 7 s (bands at 6 k-points) to 22 s (bands at 26 k-points) on 4 vCPUs (Intel Xeon), summing to 52 s.", "HSE06 single point with band energies, 2 runs (8 atoms, bands at 2 k-points): 24 s (36 k-points, cell with vacuum) and 29 s (100 k-points) on 16 vCPUs (AMD EPYC).", "r²SCAN+rVV10+SOC single point with band energies, 2 runs (8 atoms, 25 k-points, cell with vacuum): 6 s (bands at 9 k-points) and 6 s (with a search for the band edges over many further k-points) on 16 vCPUs (AMD EPYC).", "Together these used 28 vCPU-minutes."]}}